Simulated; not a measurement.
{"formula": "LaZrCu", "space_group": "Cmcm", "property": "Bader charges", "method": {"name": "r²SCAN, with Bader's analysis of the density", "program": "our DFT code", "known_error": "In our tests on over 100 crystals, our DFT code's and VASP's mean charges of an element differed by 0.01 e in the median, and by about 0.3 e at most, in perchlorates, where our DFT code's match a calculation with all the electrons."}, "notes": ["A Bader charge is not an oxidation state: in a salt it's usually smaller, and in an alloy it also counts how the atoms share the space.", "Our own script averages the atoms' charges, and gives any maximum of the density on a bond between two like atoms of a non-metal or metalloid to those atoms.", "Electrons between the atoms, as in an electride, count as an atom's unless the density has a maximum there."], "values": {"mean_charges_e": {"La": 1.06, "Zr": 0.38, "Cu": -1.44}, "mean_basin_volumes_Å3": {"La": 24.5, "Zr": 22.4, "Cu": 24.1}}, "structure": {"cell": {"a": 3.468, "b": 16.193, "c": 5.056}, "sites": [["La", "4c", 0, 0.0738, 0.25], ["Zr", "4c", 0, 0.7685, 0.25], ["Cu", "4c", 0, 0.3948, 0.25]], "relaxed_in": "r²SCAN", "starting_structure": "a calculated one from the Alexandria database"}, "ground_state": {"method": "r²SCAN", "program": "our DFT code", "energy_above_hull_meV_per_atom": 87, "magnetic_order": "none"}, "run_times": {"this_property": ["Our DFT code, r²SCAN single point with Bader charges (6 atoms, 630 k-points): 55 s on 4 vCPUs (Intel Xeon)."]}}